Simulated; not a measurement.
{"formula": "La6BO6N3", "space_group": "Cmcm", "property": "effective masses", "method": {"name": "r²SCAN without spin–orbit coupling or phonons, as the bare bands' conductivity masses, averaged over each edge's carriers at 300 K", "program": "The DFT code and BoltzTraP2 26.3.1", "known_error": "We have no test on bands as narrow as its holes', whose masses depend strongly on the functional, and whose real carriers often hop as small polarons, while in our tests the electrons' masses of 12 semiconductors were 8% off HSE06's."}, "notes": ["A carrier's mass is the harmonic mean over directions.", "The distance to the next band is the least at one k-point, among the states within 0.1 eV of the edge.", "Values are capped at 50 mₑ. A heavier mass is only rough, and the interpolation's noise can make it far too light.", "Coordinates of k are in the reciprocal axes of the conventional cell.", "The remaining notes are on the crystal's structure and ground state.", "The gap in r²SCAN is typically 20 to 30% too narrow, by our tests."], "values": {"electron_mass_mₑ": 0.74, "electron_masses_by_direction_mₑ": {"along a": 0.5, "along c": 0.55, "along b": 3.8}, "electron_density_of_states_mass_mₑ": 0.88, "effective_density_of_conduction_states_at_300_K_per_cm3": 2.1e+19, "conduction_bottom_at": "zone-boundary point k = (0, 1, 0)", "distance_to_the_next_conduction_band_eV": 0.55, "hole_mass_mₑ": 3.2, "hole_masses_by_direction_mₑ": {"along a": 1.1, "along c": 24, "along b": "over 50"}, "hole_density_of_states_mass_mₑ": 5.2, "effective_density_of_valence_states_at_300_K_per_cm3": 3e+20, "valence_top_at": "Γ", "distance_to_the_next_valence_band_eV": 0.0}, "structure": {"cell": {"a": 3.671, "b": 25.01, "c": 10.969}, "sites": [["La", "4c", 0, 0.0479, 0.25], ["La", "4c", 0, 0.8009, 0.25], ["La", "8f", 0, 0.1872, 0.0689], ["La", "8f", 0, 0.4322, 0.0659], ["B", "4c", 0, 0.6406, 0.25], ["O", "4a", 0, 0, 0], ["O", "4c", 0, 0.4873, 0.25], ["O", "8f", 0, 0.1235, 0.6069], ["O", "8f", 0, 0.2827, 0.0916], ["N", "4c", 0, 0.6993, 0.25], ["N", "8f", 0, 0.389, 0.6341]], "relaxed_in": "r²SCAN", "starting_structure": "a measured one from the Crystallography Open Database"}, "ground_state": {"method": "r²SCAN", "program": "dft", "energy_above_hull_meV_per_atom": 0, "magnetic_order": "none"}, "notes_on_the_results": {"notes": ["The valence band comes within 0.02 eV of its top at the zone-boundary point k = (0, 1, 0) too.", "Holes, whose edge lies at Γ: 1.10 mₑ along a, 23.9 along c and 430 along b, with a harmonic mean of 3.16. Their band comes within 0.02 eV of that edge at the zone-boundary point k = (0, 1, 0), where the gap counts as direct. Their density-of-states mass, with all bands and valleys, is 5.17 mₑ. At the edge's own wavevector, the next band lies 0.03 eV lower. Among the states within 0.1 eV of the edge, that vertical distance falls to zero."]}, "run_times": {"this_property": ["r²SCAN single point with band energies, 5 runs (32 atoms, 24 k-points): from 14 s (bands at 40 k-points) to 55 s (bands at 320 k-points) on 16 vCPUs, summing to 2.8 min.", "BoltzTraP2, band interpolation and Boltzmann transport (32 atoms, 4 bands, 243 irreducible k-points): 3 s on 4 vCPUs (AMD EPYC).", "Together these used 45 vCPU-minutes."]}}